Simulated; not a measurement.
{"series": "Core levels after a step on bare Co(0001): MCl₅ dissociates at its bond to Cl", "what_changes": "the central atom M", "about": "These values are gathered from the members' own records, and the series may have further members that aren't given here. A pair of members is compared in the methods that have both. The methods disagree on it if two put it in opposite orders, each by more than any stated margin, and it's otherwise too close to tell if one is within that margin. Signs are counted likewise. A percentage is null where the mean size is within the margin. Agreement between methods doesn't show that they're right.", "quantities": [{"quantity": "Cl 2p3/2 binding energy from the Fermi level, in eV", "methods_and_checks": ["Plane-wave PAW DFT in VASP 6.6.1, as the difference of total energies with and without a core hole, corrected on a surface for the hole's periodic images. Each functional takes the same structure, which r²SCAN+rVV10 in our DFT code relaxed, mostly from a learned potential's proposal. Each element's binding energies are tied to one measured line, so the functionals' agreement on their size shows little, and it's their changes between members that test them. The runs have a frozen core, and on our test molecules r²SCAN's 2p shifts of Al, Si, P and S were on average 6 to 7% larger than all-electron PySCF's, by up to 0.6 eV, and some metals' were off by as large a share or more. A small shift whose initial- and final-state parts nearly cancel can be off by a larger one. A member with unlike atoms of an element gives the sort that its note names. Unless the quantity names an element, that atom can be of another element from one member to the next, as the one that binds comes first. Outside metals each face has its own zero, its vacuum level, so a change of binding energy between faces includes that of their potentials, and spectra wouldn't show it as it stands. Members can differ in their site and coverage, and their own records have the known errors."], "members": [{"member": "Ta", "note": "2p3/2 of Cl, bonded to 3 Co of the surface; its sort is unchecked against measurements", "r²SCAN": 198.63, "RPBE": 198.62, "PBEsol": 198.65}, {"member": "W", "note": "2p3/2 of Cl, bonded to 3 Co of the surface; its own record has a doubt; its sort is unchecked against measurements", "r²SCAN": 198.57, "RPBE": 198.61, "PBEsol": 198.66}], "agreement": {"margin": 0.1, "all methods": {"on_each_member's_sign": {"agree": 2, "disagree": 0}, "on_each_pair's_order": {"agree": 0, "disagree": 0, "too_close_to_tell": 1}}, "RPBE against r²SCAN": {"on_each_member's_sign": {"agree": 2, "disagree": 0}, "on_each_pair's_order": {"agree": 0, "disagree": 0, "too_close_to_tell": 1}, "mean_difference": 0.015, "mean_absolute_difference_as_percent_of_the_mean_size": 0.0, "mean_absolute_difference_in_changes_between_members_as_percent_of_their_mean_size": null}, "PBEsol against r²SCAN": {"on_each_member's_sign": {"agree": 2, "disagree": 0}, "on_each_pair's_order": {"agree": 0, "disagree": 0, "too_close_to_tell": 1}, "mean_difference": 0.055, "mean_absolute_difference_as_percent_of_the_mean_size": 0.0, "mean_absolute_difference_in_changes_between_members_as_percent_of_their_mean_size": null}}}, {"quantity": "shift from the substrate's own line, of a surface atom that the species has changed, in eV", "methods_and_checks": ["Plane-wave PAW DFT in VASP 6.6.1, as the difference of total energies with and without a core hole, corrected on a surface for the hole's periodic images. Each functional takes the same structure, which r²SCAN+rVV10 in our DFT code relaxed, mostly from a learned potential's proposal. Each element's binding energies are tied to one measured line, so the functionals' agreement on their size shows little, and it's their changes between members that test them. The runs have a frozen core, and on our test molecules r²SCAN's 2p shifts of Al, Si, P and S were on average 6 to 7% larger than all-electron PySCF's, by up to 0.6 eV, and some metals' were off by as large a share or more. A small shift whose initial- and final-state parts nearly cancel can be off by a larger one. A member with unlike atoms of an element gives the sort that its note names. Unless the quantity names an element, that atom can be of another element from one member to the next, as the one that binds comes first. Outside metals each face has its own zero, its vacuum level, so a change of binding energy between faces includes that of their potentials, and spectra wouldn't show it as it stands. Members can differ in their site and coverage, and their own records have the known errors."], "members": [{"member": "Ta", "note": "2p3/2 of surface Co bonded to 9 Co, and to Ta of the species; its own record has a doubt; its sort is unchecked against measurements", "r²SCAN": 0.29, "RPBE": 0.32, "PBEsol": 0.29}, {"member": "W", "note": "2p3/2 of surface Co bonded to 9 Co, and to W of the species; its own record has a doubt; its sort is unchecked against measurements", "r²SCAN": 0.26, "RPBE": 0.31, "PBEsol": 0.3}], "agreement": {"margin": 0.1, "all methods": {"on_each_member's_sign": {"agree": 2, "disagree": 0}, "on_each_pair's_order": {"agree": 0, "disagree": 0, "too_close_to_tell": 1}}, "RPBE against r²SCAN": {"on_each_member's_sign": {"agree": 2, "disagree": 0}, "on_each_pair's_order": {"agree": 0, "disagree": 0, "too_close_to_tell": 1}, "mean_difference": 0.04, "mean_absolute_difference_as_percent_of_the_mean_size": 14.5, "mean_absolute_difference_in_changes_between_members_as_percent_of_their_mean_size": null}, "PBEsol against r²SCAN": {"on_each_member's_sign": {"agree": 2, "disagree": 0}, "on_each_pair's_order": {"agree": 0, "disagree": 0, "too_close_to_tell": 1}, "mean_difference": 0.02, "mean_absolute_difference_as_percent_of_the_mean_size": 7.3, "mean_absolute_difference_in_changes_between_members_as_percent_of_their_mean_size": null}}}]}